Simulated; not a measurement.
{"formula": "BaV2O6·H2O", "space_group": "P2_12_12_1", "property": "the elastic constants, and the bulk, shear and Young's moduli, in a hybrid", "method": {"name": "small strains in a hybrid, starting from the crystal as relaxed in B3LYP", "program": "dft", "run_in": "B3LYP", "as_run": ["The DFT code strained the relaxed crystal in B3LYP. Its stresses are corrected for a coarse k-mesh by runs of r²SCAN."], "by_quantity": ["bulk modulus: B3LYP, Hill's mean"], "in_general": "The crystal is strained slightly along each independent direction, in the hybrid that relaxed it and its own magnetic order. Each cell's atoms are relaxed on a coarse k-mesh, and r²SCAN's change of stress on a fine one corrects for that, except in a magnetic or correlated insulator, or where a strain nearly closes r²SCAN's gap. The moduli are Hill's means at 0 K. The DFT code relaxes the crystal and each strained cell's atoms, and gives the stresses. Our own scripts combine them and fit the constants."}, "notes": ["The DFT code strained the relaxed crystal in B3LYP. Its stresses are corrected for a coarse k-mesh by runs of r²SCAN."], "values": {"bulk_modulus_in_GPa": 19, "shear_modulus_in_GPa": 14, "Young's_modulus_in_GPa": 35}, "structure": {"cell": {"a": 7.471, "b": 9.103, "c": 10.422}, "sites": [["Ba", "4a", 0.2191, 0.1183, 0.4741], ["V", "4a", 0.02, 0.7793, 0.6748], ["V", "4a", 0.2008, 0.5095, 0.4836], ["O", "4a", -0.004, 0.2455, 0.6707], ["O", "4a", 0.0566, 0.6097, 0.5895], ["O", "4a", 0.0692, 0.3963, 0.4018], ["O", "4a", 0.0959, 0.8794, 0.3376], ["O", "4a", 0.1572, 0.5952, 0.0594], ["O", "4a", 0.1857, 0.3639, 0.8806], ["O", "4a", 0.1871, 0.8913, 0.6539], ["H", "4a", 0.027, 0.8887, 0.2588], ["H", "4a", 0.1505, 0.783, 0.3371]], "relaxed_in": "B3LYP", "starting_structure": "one from the Crystallography Open Database (Avtamonova et al., Izvestiya Akademii Nauk SSSR, Neorganicheskie Materialy, 1988), to which we added H by geometry"}, "notes_on_the_results": {"notes": ["Elastic constants in GPa (atoms relaxed under strains of about 1%, x along a and y in the plane of a and b): C₁₁ = 52.0, C₁₂ = 14.6, C₁₃ = 10.2, C₂₂ = 56.7, C₂₃ = 6.9, C₃₃ = 19.2, C₄₄ = 9.0, C₅₅ = 15.3, C₆₆ = 23.0.", "A polycrystal, by Hill's mean: bulk modulus 18.6 GPa, shear modulus 14.5 GPa, Young's modulus 34.5 GPa, Poisson's ratio 0.19.", "Held at B3LYP's lattice and not its own, and with its atoms relaxed, r²SCAN gives a bulk modulus of 14.2 GPa and a shear modulus of 13.5 GPa."]}, "run_times": {"this_calculation": ["r²SCAN relaxation in a fixed cell for the elastic constants, 7 runs (48 atoms, 36 k-points): from 73 s (6 steps) to 2.2 min (7 steps) on 16 vCPUs, summing to 12 min.", "B3LYP relaxation in a fixed cell for the elastic constants, 6 runs (48 atoms, 4 k-points): from 38 s (5 steps) to 55 s (6 steps) on 16 vCPUs, summing to 4.9 min.", "r²SCAN single point for the elastic constants, 6 runs (48 atoms, 4 k-points): 21 s each on 4 vCPUs (Intel Xeon), summing to 2.1 min.", "r²SCAN single point for the elastic constants, 6 runs (48 atoms, 36 k-points): 17 to 32 s each on 16 vCPUs, summing to 2.7 min.", "Together these used 5.4 vCPU-hours."]}}